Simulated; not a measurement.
{"material": "amorphous La₆₅Al₃₅ oxide", "nominal_atomic_percent": {"Al": 14.0, "La": 26.0, "O": 60.0}, "how_its_cells_were_made": "The learned potential PET-MAD-S 1.6 cooled 6 melts of about 100 atoms (starting temperature 3800 to 4100 K) at 83 to 89 K/ps, with its pressure corrected to DFT's, to 45% of their starting temperature, and then to 300 K in a few ps. VASP, in r²SCAN+rVV10 without spin, then relaxed each glass's atoms and volume at 0 K. Springs kept the hot anions from pairing. So fast a quench leaves more disorder than a real glass has, and the composition may really crystallise or unmix.", "cell": "Number 5 of 6. One cell's values scatter about the glass's.", "atoms_in_the_cell": {"Al": 14, "La": 26, "O": 60}, "structure": {"method": "A learned potential's quench, last relaxed in r²SCAN+rVV10 by our DFT code.", "cubic_cell_side_angstrom": 11.446, "positions_angstrom": {"Al": [[7.58, 3.65, 3.57], [8.9, 6.99, 7.95], [2.69, 1.01, 2.08], [5.22, 8.91, 4.9], [3.01, 3.5, 9.16], [7.55, 9.25, 2.93], [7.91, 8.18, 5.79], [9.62, 9.16, 11.27], [6.48, 10.61, 10.9], [9.9, 11.06, 2.24], [6.93, 1.66, 6.16], [7.29, 1.73, 9.29], [5.42, 5.68, 4.61], [3.52, 9.57, 10.18]], "La": [[5.89, 4.48, 8.45], [11.12, 2.43, 3.4], [8.81, 6.31, 2.23], [4.29, 0.07, 7.4], [0.62, 1.87, 7.39], [0.68, 7.85, 1.1], [8.6, 10.43, 8.53], [4.24, 8.51, 1.87], [1.48, 3.94, 0.65], [11.19, 1.06, 10.76], [4.12, 7.31, 7.13], [9.82, 11.17, 5.52], [10.75, 7.5, 5.15], [4.38, 1.51, 10.86], [0.99, 5.39, 7.47], [8.35, 2.77, 0.59], [3.3, 6.47, 10.51], [9.23, 4.14, 6.46], [2.04, 5.99, 3.8], [1.96, 10.39, 4.43], [10.13, 5.26, 10.18], [6.99, 7.3, 10.75], [5.79, 0.64, 2.9], [0.53, 9.22, 8.13], [4.98, 4.48, 1.61], [3.28, 2.68, 4.91]], "O": [[8.28, 5.45, 8.64], [9.98, 1.12, 1.36], [8.06, 5.15, 0.34], [6.41, 0.15, 9.36], [4.17, 4.68, 3.84], [5.42, 5.38, 6.32], [10.7, 3.87, 8.12], [3.65, 3.92, 10.85], [7.28, 8.14, 1.63], [10.83, 11.33, 7.8], [4.72, 7.31, 4.29], [1.95, 1.24, 3.64], [5.1, 6.57, 0.62], [8.06, 8.2, 8.84], [6.48, 2.84, 10.39], [11.09, 6.78, 2.86], [8.88, 1.37, 9.93], [6.13, 0.36, 0.67], [10.69, 7.11, 8.07], [11.02, 5.3, 5.53], [10.66, 9.84, 10.02], [11.01, 11.3, 3.56], [4.23, 2.41, 8.54], [9.17, 3.9, 2.89], [2.62, 5.98, 1.49], [9.19, 9.1, 6.57], [5.32, 6.61, 9.16], [10.5, 2.06, 5.61], [1.64, 1.36, 0.73], [0.91, 5.92, 10.7], [10.41, 9.69, 1.3], [8.27, 10.85, 2.92], [2.12, 8.41, 3.0], [1.86, 3.55, 6.3], [3.91, 9.69, 5.74], [1.36, 3.89, 3.0], [7.69, 0.13, 6.48], [6.84, 5.26, 3.63], [7.67, 2.75, 5.02], [2.68, 8.73, 0.05], [1.98, 6.99, 6.11], [6.28, 8.51, 6.2], [4.01, 2.19, 1.89], [3.17, 5.1, 8.45], [8.03, 9.83, 10.94], [5.29, 1.37, 5.53], [10.7, 3.39, 0.03], [0.35, 9.52, 5.83], [2.42, 0.63, 6.38], [5.21, 9.39, 10.81], [1.51, 2.69, 9.53], [2.96, 8.58, 8.81], [7.2, 2.52, 7.7], [9.72, 7.4, 0.02], [3.31, 11.21, 9.66], [6.68, 2.81, 2.34], [8.43, 8.26, 4.1], [3.63, 10.97, 2.34], [5.91, 9.69, 3.5], [8.56, 6.61, 6.23]]}}, "density": {"method": "The volume that VASP's r²SCAN+rVV10 gave after the learned potential's quench.", "known_error": "It was 4% from the measured density (root mean square) in 45 oxide glasses and dense films.", "g_per_cm3": 5.48}, "thermal_conductivity": {"method": "Calculated by the harmonic theory of Allen and Feldman, in r²SCAN+rVV10 without spin, by our plane-wave PAW DFT code. That relaxed the cell's atoms again at its volume, to 0.003 eV/Å, and found its force constants by perturbation theory, at 500 eV and Γ. They were interpolated to 4×4×4 wavevectors, with the long-ranged forces of the Born charges. A mode's diffusivity sums its couplings to the others by the heat flux, and we gave that sum's delta function a Gaussian's standard deviation of 0.95 meV, which is four spacings of the lower half of the modes. The modes have Bose–Einstein statistics, and the structure is frozen at every temperature. Anharmonicity, the long free paths of sound waves, any electrons' heat and a film's interfaces are left out.", "known_error": "It usually reads low, and it failed its check on films. For about 55 bulk oxide glasses at room temperature, it gave a median 0.8 of the measured value, and 0.65 to 1.1 for eight in ten. About a quarter of those were measured as diffusivities, which we multiplied by our own heat capacities. For 19 oxide and nitride films the median was 0.8 too, but that range was 0.5 to 1.6, and it predicted the changes between one laboratory's films no better than assuming none. In–Zn and In–Ga–Zn oxides read 0.45 to 0.75, and no oxide of Hf or Zr could be checked. Other temperatures are nearly unchecked, and the cold values can be much lower still, as Si₃N₄'s was at 100 K.", "at_300_k_w_per_m_k": 0.729, "along_x_y_and_z_at_300_k_w_per_m_k": [0.692, 0.72, 0.775], "by_temperature_w_per_m_k": {"100 K": 0.391, "150 K": 0.531, "200 K": 0.624, "250 K": 0.686, "300 K": 0.729, "400 K": 0.779, "500 K": 0.807, "600 K": 0.823}}, "dielectric_response": {"method": "Perturbation theory in r²SCAN+rVV10 by our DFT code, on a shifted 2×2×2 mesh, with the ions' part from the harmonic modes at Γ. One soft mode can dominate that part in a cell.", "known_error": "These weren't themselves checked against measurements. In 356 oxide cells both constants were a median 2% above those of a method in VASP, whose static constant erred by about 25% against measured oxides. That one was 1.6 to 1.8 times too high for five of nine films with much La or Zr, and only 0.4 to 0.6 of the four highest measured constants, those of Nb₂O₅, SrTa₂O₆, LaLuO₃ and a bismuth borate.", "electronic_dielectric_constant": 3.83, "static_dielectric_constant": 19.6, "mean_born_charges_e": {"Al": 2.65, "La": 3.99, "O": -2.35}}, "run_times": ["r²SCAN+rVV10 relaxation, perturbation theory with a field and Allen–Feldman sums in our DFT code (100 atoms): 593 s on 16 vCPUs (AMD EPYC)."]}